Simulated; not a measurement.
{"film": "amorphous Ga₂O₃", "defect": "an oxygen vacancy", "method": "Plane-wave PAW DFT in VASP 6.6.1, with the potentials In_d, Ga_d_GW, Zn, O and H, at 450 eV, in a periodic amorphous cell of about 72 metal atoms, made self-consistent at the one k-point (¼, ¼, ¼). Each run begins with a rough one in PBEsol, which in a charged cell gives a BRMIX warning, as it starts from neutral atoms. Every run is a single point at a structure that r²SCAN relaxed in our DFT code, in a cell that a learned potential had quenched. A defect's structure is a minimum from a search about one site. It needn't be the lowest there, nor its charge the stable one. The cell has one defect for about 100 O, and a uniform background cancels any charge. Its O are matched to the perfect film's by the least movement, which also names any vacant site, and a distance from the defect is from the nearest of that site and its H. The O K edge is the absorption of X-rays by one O's 1s electron, in the dipole approximation, as the mean of three polarisations. The cell is made self-consistent, without spin, with a whole 1s electron or half of one taken from that O and from the cell, in the meta-GGA r²SCAN or LAK. With that density held, the empty levels are found at four special k-points. A line's energy is its level, plus the cost in total energy of the whole hole in the same functional, plus one constant for each method, which puts crystalline ZnO's highest peak at 537.6 eV, the median of seven published spectra, which span 1.1 eV. Lines are Gaussians, 1 eV wide at half height, and there are no vibrations or excitations of a second electron. Everything is for 528 to 548 eV. The edge is where the cross-section first reaches 0.25 Mb, the mean energy is weighted by it, and a peak is a maximum that stands out by 3% of the highest. An initial-state shift is the depth of r²SCAN's 1s level with no hole, less the mean in the perfect cell. For that, the levels of the half of the atoms that lie furthest from the defect are aligned with the perfect cell's. The O is the hydroxyl's, or at a vacancy the one within 4 Å whose level the vacancy changes most, up or down. It's compared with the O at the same site of the perfect film. A film's spectrum would be the mean over all its O. The initial-state shifts aren't corrected for the charged defect's periodic images or background. In, Ga and Zn count as bonded to O within 2.65, 2.35 and 2.5 Å, and to H within 2.45, 2.2 and 2.25, and H to O within 1.3.", "film's_making": "The film is modelled by 8 cubic, periodic and stoichiometric cells of 180 atoms, with no surface and no hydrogen of their own. A learned potential cooled each from a melt, at 10 K/ps from 1,900 to 700 K, at no pressure. r²SCAN relaxed the cells to zero pressure, though a cube keeps a shear stress of about 1 GPa, and aged them: it put a vacancy (neutral, and +2) or a proton at each O, or a hydride beside each metal atom, relaxed, undid that and relaxed again, and kept any form that was over 0.04 eV lower with no O–O or metal–metal bond. A wider search can still find lower ones. A sputtered or ALD film isn't made so, and its structure may differ.", "known_errors": "At three sites in r²SCAN with a whole hole, a 3×3×3 mesh in place of the four k-points changed the cross-section by 1% on average, and moved the edge and peaks by at most 0.1 eV, though a faint peak can come or go. No larger cell was tried, and no second code has repeated a spectrum.", "lab_check": "Six measured peaks of crystalline β-Ga₂O₃, In₂O₃ and Mg(OH)₂ were compared with our nearest ones. On the scale that we had fixed beforehand, from the highest peaks of ZnO and MgO, r²SCAN's with a whole hole were 1.0 eV off on average, or 30% of the peaks' spacing, which misses our bar of 15%. That matched different peaks of MgO, so after seeing the spectra we set the scale here on ZnO alone. On it the miss is 0.5 eV (15%) with a whole hole in either functional, which is no fresh test. Half a hole does as well on the oxides, but gives no separate first peak in the hydroxide. The heights weren't checked, and we found no measured spectrum of a film like these or of a defect.", "series": "O K edges: oxygen vacancies in amorphous Ga₂O₃", "cell": {"name": "cell 8, site 83", "atoms_with_no_defect": "Ga72 O108", "side_Å": 12.96, "film's_density_g/cm³": 5.26}, "charge": "+2", "metals_about_the_vacant_site_in_the_perfect_film": "Ga3", "atoms_within_4_Å_of_the_defect_or_described_below,_by_their_numbers_in_this_cell,_xyz_in_Å": "the vacant site: 0.00 0.00 0.00; Ga 59: -1.12 -1.64 1.02; O 159: -0.27 -0.43 2.18; Ga 10: 0.80 1.21 2.01; Ga 55: 1.14 0.32 -2.20; O 100: -0.45 2.26 0.97; O 81: 0.17 -2.57 0.09; O 148: 2.15 -1.02 -1.34; O 162: 2.41 0.85 1.05; O 142: -0.52 -0.40 -2.75; O 146: -2.68 -0.87 0.38; Ga 23: 2.02 -2.25 0.04; O 173: 0.31 1.95 -2.40; Ga 4: -2.18 2.78 0.54; O 93: -2.75 1.26 -1.92; Ga 19: -3.40 -0.31 -1.32; Ga 67: -1.35 1.44 -3.17; O 161: 2.75 1.81 -1.81; O 129: 3.02 -1.99 1.54; Ga 62: -1.23 -2.03 -3.17", "O": "atom 100", "is": "the most changed O within 4 Å", "neighbours_(and_how_many_O_each_metal_has)": "Ga at 1.85 Å (4 O), Ga at 1.94 Å (5 O), Ga at 2.05 Å (5 O)", "from_the_defect_Å": 2.5, "in_the_perfect_film": "Ga at 1.87 Å (5 O), Ga at 1.90 Å (4 O), Ga at 1.93 Å (5 O)", "moved_from_there_Å": 0.54, "initial-state_shift_in_r²SCAN_eV": -0.53, "of_which_the_change_from_the_perfect_film_eV": -0.7, "absorption_in_the_perfect_film": {"cross-section_in_Mb_at_every_0.5_eV_from_528_eV": {"r²SCAN, whole hole": "0.00 0.00 0.00 0.00 0.00 0.00 0.00 0.00 0.03 0.14 0.43 0.89 1.16 1.27 1.17 0.92 0.80 0.75 0.73 0.63 0.54 0.59 0.59 0.56 0.57 0.60 0.61 0.56 0.52 0.56 0.56 0.49 0.43 0.39 0.37 0.40 0.42 0.40 0.37 0.32 0.31", "r²SCAN, half a hole": "0.00 0.00 0.00 0.00 0.00 0.00 0.00 0.01 0.05 0.14 0.30 0.51 0.78 1.11 1.30 1.25 1.08 0.99 0.86 0.69 0.68 0.70 0.69 0.70 0.72 0.76 0.72 0.62 0.63 0.76 0.77 0.65 0.55 0.48 0.47 0.50 0.50 0.47 0.40 0.36 0.38", "LAK, whole hole": "0.00 0.00 0.00 0.00 0.00 0.00 0.00 0.01 0.05 0.18 0.51 0.94 1.17 1.25 1.13 0.91 0.77 0.69 0.68 0.59 0.54 0.57 0.54 0.52 0.54 0.58 0.57 0.53 0.50 0.53 0.56 0.52 0.45 0.40 0.37 0.37 0.39 0.39 0.35 0.31 0.31"}, "peaks_in_eV_(and_Mb)": {"r²SCAN, whole hole": "534.6 (1.28), 538.7 (0.61), 540.8 (0.61), 542.7 (0.57), 545.9 (0.42)", "r²SCAN, half a hole": "535.1 (1.31), 540.5 (0.77), 542.7 (0.79)", "LAK, whole hole": "534.5 (1.25), 540.7 (0.58), 542.9 (0.56)"}, "edge_eV": {"r²SCAN, whole hole": 532.74, "r²SCAN, half a hole": 532.87, "LAK, whole hole": 532.65}, "mean_energy_eV": {"r²SCAN, whole hole": 538.95, "r²SCAN, half a hole": 539.39, "LAK, whole hole": 538.88}}, "absorption_with_the_defect": {"cross-section_in_Mb_at_every_0.5_eV_from_528_eV": {"r²SCAN, whole hole": "0.00 0.00 0.00 0.00 0.00 0.00 0.02 0.09 0.24 0.52 0.77 0.90 1.03 0.92 0.87 0.89 0.81 0.69 0.57 0.50 0.56 0.71 0.76 0.69 0.65 0.67 0.69 0.70 0.63 0.51 0.39 0.33 0.33 0.36 0.36 0.31 0.27 0.27 0.29 0.29 0.30", "r²SCAN, half a hole": "0.00 0.00 0.00 0.00 0.00 0.01 0.05 0.12 0.22 0.37 0.53 0.73 0.89 0.90 1.01 1.14 1.04 0.79 0.61 0.59 0.69 0.83 0.84 0.81 0.81 0.82 0.92 0.99 0.88 0.65 0.50 0.45 0.47 0.47 0.43 0.36 0.33 0.33 0.33 0.34 0.34", "LAK, whole hole": "0.00 0.00 0.00 0.00 0.00 0.01 0.04 0.11 0.28 0.56 0.77 0.89 0.99 0.91 0.88 0.87 0.76 0.65 0.56 0.51 0.56 0.67 0.69 0.63 0.60 0.63 0.65 0.66 0.62 0.52 0.39 0.33 0.34 0.35 0.35 0.31 0.27 0.27 0.29 0.29 0.30"}, "peaks_in_eV_(and_Mb)": {"r²SCAN, whole hole": "534.0 (1.03), 535.3 (0.90), 538.9 (0.76), 541.3 (0.70), 544.6 (0.36)", "r²SCAN, half a hole": "535.5 (1.14), 538.8 (0.85), 541.5 (0.99)", "LAK, whole hole": "534.0 (0.99), 538.8 (0.70), 541.4 (0.66)"}, "edge_eV": {"r²SCAN, whole hole": 532.02, "r²SCAN, half a hole": 532.1, "LAK, whole hole": 531.92}, "mean_energy_eV": {"r²SCAN, whole hole": 538.55, "r²SCAN, half a hole": 539.0, "LAK, whole hole": 538.49}}, "change_from_the_perfect_film_eV": {"edge": {"r²SCAN, whole hole": -0.72, "r²SCAN, half a hole": -0.77, "LAK, whole hole": -0.72}, "mean energy": {"r²SCAN, whole hole": -0.4, "r²SCAN, half a hole": -0.39, "LAK, whole hole": -0.38}}, "run_times": ["r²SCAN ground state, with core levels and field gradients, in VASP, 2 runs (179 to 180 atoms): 687 to 736 s each on 16 vCPUs (AMD EPYC, Intel Xeon).", "r²SCAN single point with a core hole, and its absorption at that density, in VASP, 2 runs (179 to 180 atoms): 1,660 to 2,809 s each on 16 vCPUs (AMD EPYC).", "r²SCAN single point with half a core hole, and its absorption at that density, in VASP, 2 runs (179 to 180 atoms): 1,424 to 1,650 s each on 16 vCPUs (AMD EPYC).", "LAK single point with a core hole, and its absorption at that density, in VASP, 2 runs (179 to 180 atoms): 1,322 to 2,810 s each on 16 vCPUs (AMD EPYC, Intel Xeon).", "LAK ground state, with core levels and field gradients, in VASP, 2 runs (179 to 180 atoms): 471 to 647 s each on 16 vCPUs (AMD EPYC, Intel Xeon)."]}